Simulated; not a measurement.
{"formula": "Sc5HfAl4", "space_group": "P4/mmm", "property": "optical response and colour of a metal", "method": {"name": "r²SCAN", "program": "dft", "known_error": "In our tests on 21 metals, its reflectance near 633 nm missed the measured one by 4 percentage points in the median, but by 19 to 28 in copper, TiN and AuAl₂, and in an earlier test by 38 in VN."}, "notes": ["The spectrum is that of independent particles, without local fields or spin–orbit coupling. The free electrons' damping isn't calculated, but taken as 0.1 eV. The transitions between bands are smeared by 0.1 eV, and their lifetimes, which would smooth peaks and dips, are left out.", "A reflectance is a flat surface's at normal incidence, and the colour is that of its mirror reflection in daylight. They and ε are means over polarisations. The film is free-standing and has that mean ε, and the sunlight is AM1.5G. The sphere is far smaller than the wavelength, and a value for a range is a mean over photon energy.", "The lowest plasmon is taken as the first energy at which ε₁ rises through zero with an ε₂ under 2, or under 5 if that zero is sharp. The strongest peak of energy loss can lie far higher. Over 8 eV ε₁ often grazes zero, so the plasmon can be many eV wide, and another zero could have counted. Its energy hasn't been tested against measurement."], "values": {"unscreened_plasma_energy_of_free_electrons_eV": 3.1, "least_unscreened_plasma_energy_over_polarisations_eV": 1.59, "polarisation_of_plasmon_and_onset": "across c", "lowest_plasmon_eV": 14.63, "interband_onset_eV": null, "reflectance_percent": {"450 nm": 54, "550 nm": 56, "633 nm": 57, "650 nm": 57}, "permittivity_at_633_nm": {"ε1": -0.69, "ε2": 24}, "interband_ε2": {"0.5 eV": 40, "0.75 eV": 30, "1 eV": 23, "1.25 eV": 27, "1.5 eV": 29, "2 eV": 23, "3 eV": 15, "5 eV": 6.0}, "plasmonic_quality_−ε1/ε2_at_633_nm": 0.03, "colour_CIELAB": {"L*": 79, "a*": 0, "b*": 2, "C*": 2}, "sunlight_absorbed_by_an_opaque_piece_percent": 44, "daylight_through_a_10_nm_film_percent": 21, "width_of_hyperbolic_range_eV": 0.0, "absorption_of_a_small_sphere_in_water_um2_per_um3": {"400 to 700 nm": 14, "700 to 1350 nm": 4.3}, "mean_interband_ε2_from_800_to_2500_nm": 29}, "structure": {"cell": {"a": 3.335, "c": 18.008}, "sites": [["Sc", "1a", 0, 0, 0], ["Sc", "2g", 0, 0, 0.1912], ["Sc", "2g", 0, 0, 0.3847], ["Hf", "1d", 0.5, 0.5, 0.5], ["Al", "2h", 0.5, 0.5, 0.0955], ["Al", "2h", 0.5, 0.5, 0.2877]], "relaxed_in": "r²SCAN", "starting_structure": "a calculated one from the Alexandria database"}, "ground_state": {"method": "r²SCAN", "program": "dft", "energy_above_hull_meV_per_atom": 49, "magnetic_order": "none"}, "notes_on_the_results": {"notes": ["The free electrons' plasma energy is 3.10 eV (3.6 across c and 1.6 along c). The plasmon is given for light polarised across c, where the crystal conducts best. That polarisation's ε₁ first rises through zero at 0.81 eV, but with an ε₂ of 22 that is too damped to count as a plasmon. The lowest zero that is sharp, or has little loss, is the plasmon at 14.63 eV.", "Up to 8 eV, the mean ε₂ of the transitions between bands has local peaks of 31 at 1.6 eV and 8.3 at 6.4 eV. For light polarised across c, the ε₂ of the transitions between bands is already over 1 at 0.3 eV, the lowest energy that is looked at, so no onset is given. A clear window, in which it stays under 1 just above the plasmon, is looked for only where the plasmon lies under 5 eV.", "At 633 nm, depending on the polarisation, it reflects 58% across c and 55% along c, a contrast of 3 points.", "The absorption of a small sphere of it in water has no strong, clear peak between 0.5 and 5 eV, but rises to 83 μm² per μm³ by 5 eV. The sphere's plasmon needs ε₁ near −3.5 and a small ε₂.", "From 0.3 eV, the lowest energy that is looked at, to 0.75 eV, ε₁ is negative for one polarisation and positive for another, and that is the widest of several such stretches. But to count as hyperbolic it has to be larger in size than ε₂ in both, and no such range is 0.05 eV wide. Within that stretch it comes nearest at 0.44 eV, where ε is −45 + 52i across c and 30 + 56i along c."]}, "run_times": {"this_property": ["r²SCAN single point with independent-particle optics (10 atoms, 324 k-points, 162-point k-mesh for the optics, 136 bands, k·p interpolation between the k-points): 72 s on 4 vCPUs (AMD EPYC)."]}}